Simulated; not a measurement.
{"formula": "AgGa3Al", "space_group": "P6_3mc", "property": "plasma frequency and Fermi velocity", "method": {"name": "r²SCAN", "program": "The DFT code and BoltzTraP2 26.3.1", "known_error": "In our tests on 28 metals, its plasma frequencies missed the measured ones by 13% in the median and were mostly too high, most of all in the magnets Fe and FeSn, at 1.7 and 2.6 times the measured."}, "notes": ["BoltzTraP2 interpolated the bands from 736 irreducible k-points. The sums over the Fermi surface are at 300 K, without spin–orbit coupling. The plasma frequency is Drude's, unscreened. All electrons are taken to have one mean free path λ, which isn't calculated. Correlations that make electrons heavier are left out."], "structure": {"cell": {"a": 2.939, "c": 22.727}, "sites": [["Ag", "2b", "1/3", "2/3", 0], ["Ga", "2a", 0, 0, 0.1009], ["Ga", "2b", "1/3", "2/3", 0.4006], ["Ga", "2b", "1/3", "2/3", 0.704], ["Al", "2a", 0, 0, 0.3031]], "relaxed_in": "r²SCAN", "starting_structure": "a calculated one from the Alexandria database"}, "values": {"plasma_frequency_eV": 9.05, "rms_fermi_velocity_1e5_m_per_s": 12.5, "resistivity_times_mean_free_path_1e-16_ohm_m2": 8.12, "lowest_plasma_frequency_eV": 8.7, "highest_plasma_frequency_eV": 9.72, "resistivity_times_mean_free_path_along_best_axis_1e-16_ohm_m2": 7.52, "resistivity_times_mean_free_path_along_worst_axis_1e-16_ohm_m2": 8.46}, "ground_state": {"method": "r²SCAN", "program": "dft", "energy_above_hull_meV_per_atom": 99, "magnetic_order": "none"}, "notes_on_the_results": {"notes": ["The plasma frequency is 8.70 eV in the ab plane and 9.72 along c, with a root mean square of 9.05. On their own k-mesh, these sums have 0.34 states per eV and atom at the Fermi level.", "The resistivity times λ is 8.46 × 10⁻¹⁶ Ω m² in the ab plane and 7.52 along c, with a harmonic mean of 8.12."]}, "run_times": {"this_property": ["r²SCAN single point with band energies, 2 runs (10 atoms, 338 k-points): 22 s (bands at 60 k-points) and 36 s (bands at 104 k-points) on 4 vCPUs (AMD EPYC).", "r²SCAN single point with band energies, 5 runs (10 atoms, 338 k-points): from 14 s (bands at 288 k-points) to 32 s (bands at 736 k-points) on 16 vCPUs (AMD EPYC), summing to 1.9 min.", "BoltzTraP2, band interpolation and Boltzmann transport, 4 runs (10 atoms): from 16 s (10 bands, 288 irreducible k-points) to 19 s (10 bands, 736 irreducible k-points) on 4 vCPUs (Intel Xeon), summing to 69 s.", "Together these used 38 vCPU-minutes."]}}